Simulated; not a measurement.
{"formula": "LaSe2I2", "space_group": "P-1", "property": "refractive index and optical absorption", "method": {"name": "r²SCAN+rVV10 by independent particles, moved to HSE06's gap, without excitons, local fields, phonons or spin–orbit coupling", "program": "dft", "known_error": "In our tests on 54 crystals with direct gaps over 1.2 eV, it missed the refractive index measured below the gap by 3% on average, while Abbe numbers were about a quarter too high, and absorption near the edge was often only half the measured."}, "notes": ["Local fields would lower the index and the absorption most for light polarised perpendicular to its layers. In our tests on four layered semiconductors, that index less the one within the layers was 0.2 to 0.6 too high, so a large birefringence may be half the real one, and a small one many times too small or of the wrong sign. If p, d or f levels of I form a band edge, spin–orbit coupling mixes them, which can brighten a weak or forbidden transition, though not one that parity forbids, and can shrink the spread between polarisations. r²SCAN+rVV10 misplaces the f levels of La, so the transitions from or to them are unreliable.", "The onsets share the error of HSE06's gap. In our tests on 150 semiconductors to which it gave 1 to 4 eV, HSE06 missed the measured gap by 0.3 eV on average, and was up to about 1 eV too narrow in ionic ones.", "Coordinates of k are in the reciprocal axes of the conventional cell.", "The remaining notes are on the crystal's structure and ground state.", "The gap in r²SCAN+rVV10 is typically 20 to 30% too narrow, by our tests."], "caution": "Some of these results are doubtful; see the notes after them.", "structure": {"cell": {"a": 8.043, "b": 8.19, "c": 8.437, "alpha": 119.53, "beta": 116.23, "gamma": 89.81}, "sites": [["La", "2i", -0.0006, 0.1633, 0.3323], ["Se", "2i", 0.0481, 0.7835, 0.0228], ["Se", "2i", 0.2746, 0.0488, 0.1529], ["I", "2i", 0.297, 0.1564, 0.7296], ["I", "2i", 0.2984, 0.5896, 0.6084]], "relaxed_in": "r²SCAN+rVV10", "starting_structure": "a calculated one from the Alexandria database"}, "values": {"refractive_index_at_long_wavelengths": 2.26, "electronic_permittivity": 5.09, "refractive_index_at_589_nm": 2.77, "refractive_index_at_589_nm_by_polarisation": {"at 30° from c": 2.31, "at 6° from b": 2.54, "at 22° from a": 3.37}, "birefringence_at_long_wavelengths": 0.34, "birefringence_at_589_nm": 1.065, "abbe_number": null, "onset_of_direct_absorption_at_1_per_μm_eV": 2.06, "onset_above_band_gap_eV": 0.04, "onset_of_direct_absorption_at_10_per_μm_eV": 2.44, "direct_absorption_at_589_nm_per_μm": 3.2, "efficiency_of_an_ideal_solar_cell_0.5_μm_thick_by_direct_absorption_percent": 20.7}, "ground_state": {"method": "r²SCAN+rVV10", "program": "dft", "energy_above_hull_meV_per_atom": 77, "magnetic_order": "none"}, "notes_on_the_results": {"notes": ["Every transition is moved up by 0.56 eV, which makes the least direct gap 2.06 eV, as in HSE06. The band gap in HSE06 is 2.02 eV, and without phonons nothing is absorbed between the two.", "The transition across r²SCAN+rVV10's least direct gap, at the zone-boundary point k = (0.5, 0, −0.5), is weak: its Kane energy 2|p|²/m is 0.14 eV, as a mean over polarisations. The first transition at that point whose mean Kane energy is 1 eV or more lies 2.63 eV higher.", "Some polarisation reaches 1 per μm at 2.06 eV, and at 2.48 eV all of them do, a spread of 0.41 eV. The first polarisation lies at 35° from a and the last at 17° from c, 84° apart.", "Up to 9 eV, the mean ε₂, smoothed by 0.1 eV, has 6 peaks, of which the lowest in energy and the most prominent are 2.8 at 2.6 eV, 3.8 at 3.4 eV, 5.1 at 5.1 eV and 6.2 at 7.6 eV.", "Light of 589 nm lies above the direct gap, so the index there is the real part of a complex one, which we haven't tested and which can change fast with the wavelength. The mean index rises by 0.0046 from 656 to 486 nm, for an Abbe number of 390.3, which doesn't count, since the crystal absorbs at or near those wavelengths.", "Sunlight (AM1.5G) offers 14.1 mA/cm² above the band gap of 2.02 eV, of which a film 500 nm thick on a mirror, with no reflection at its front, absorbs 13.1. With only the radiative loss of a perfect absorber with that gap, a film's efficiency would be 20.7%."]}, "run_times": {"this_property": ["HSE06 single point with band energies (10 atoms, 48 k-points, bands at 7 k-points): 67 s on 32 vCPUs (Intel Xeon).", "r²SCAN+rVV10 single point with independent-particle optics (10 atoms, 48 k-points, 24-point k-mesh for the optics, 171 bands, k·p interpolation between the k-points): 2.9 min on 4 vCPUs (Intel Xeon).", "r²SCAN+rVV10 single point with independent-particle optics (10 atoms, 48 k-points, 1 k-point for the optics, 47 empty bands): 14 s on 16 vCPUs (AMD EPYC).", "Together these used 51 vCPU-minutes."]}}